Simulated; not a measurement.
{"formula": "Ca4PtSn3", "space_group": "Pmm2", "property": "plasma frequency and Fermi velocity", "method": {"name": "r²SCAN", "program": "The DFT code and BoltzTraP2 26.3.1", "known_error": "In our tests on 28 metals, its plasma frequencies missed the measured ones by 13% in the median and were mostly too high, most of all in the magnets Fe and FeSn, at 1.7 and 2.6 times the measured."}, "notes": ["BoltzTraP2 interpolated the bands from 403 irreducible k-points. The sums over the Fermi surface are at 300 K, without spin–orbit coupling. The plasma frequency is Drude's, unscreened. All electrons are taken to have one mean free path λ, which isn't calculated. Correlations that make electrons heavier are left out."], "values": {"plasma_frequency_eV": 3.07, "rms_fermi_velocity_1e5_m_per_s": 4.3, "resistivity_times_mean_free_path_1e-16_ohm_m2": 25.2, "lowest_plasma_frequency_eV": 1.49, "highest_plasma_frequency_eV": 4.14, "resistivity_times_mean_free_path_along_best_axis_1e-16_ohm_m2": 15.2, "resistivity_times_mean_free_path_along_worst_axis_1e-16_ohm_m2": 76.7}, "structure": {"cell": {"a": 4.392, "b": 4.712, "c": 11.163}, "sites": [["Ca", "1a", 0, 0, 0], ["Ca", "1b", 0, 0.5, 0.4631], ["Ca", "1c", 0.5, 0, 0.6998], ["Ca", "1d", 0.5, 0.5, 0.205], ["Pt", "1a", 0, 0, 0.2717], ["Sn", "1b", 0, 0.5, 0.7528], ["Sn", "1c", 0.5, 0, 0.4043], ["Sn", "1d", 0.5, 0.5, 0.9217]], "relaxed_in": "r²SCAN", "starting_structure": "a calculated one from the Alexandria database"}, "ground_state": {"method": "r²SCAN", "program": "dft", "energy_above_hull_meV_per_atom": 85, "magnetic_order": "none"}, "notes_on_the_results": {"notes": ["The plasma frequency is 4.14 eV along a, 2.97 along b and 1.49 along c, with a root mean square of 3.07. On their own k-mesh, these sums have 0.56 states per eV and atom at the Fermi level.", "The resistivity times λ is 15.2 × 10⁻¹⁶ Ω m² along a, 24.8 along b and 76.7 along c, with a harmonic mean of 25.2."]}, "run_times": {"this_property": ["r²SCAN single point with band energies (8 atoms, 210 k-points, bands at 64 k-points): 59 s on 4 vCPUs (Intel Xeon).", "r²SCAN single point with band energies, 4 runs (8 atoms, 210 k-points): from 9 s (bands at 168 k-points) to 14 s (bands at 403 k-points) on 16 vCPUs (AMD EPYC), summing to 48 s.", "BoltzTraP2, band interpolation and Boltzmann transport, 3 runs (8 atoms, 5 bands): from 4 s (64 irreducible k-points) to 4 s (403 irreducible k-points) on 4 vCPUs (AMD EPYC), summing to 12 s.", "Together these used 18 vCPU-minutes."]}}